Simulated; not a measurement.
{"material": "amorphous Ti₆₉Nb₂₀Si₆La₅ oxide", "nominal_atomic_percent": {"La": 1.63, "Nb": 6.5, "O": 67.48, "Si": 1.95, "Ti": 22.44}, "how_its_cells_were_made": "The learned potential PET-MAD-S 1.6 cooled 6 melts of about 99 atoms (starting temperature 2900 to 3200 K) at 64 to 70 K/ps, with its pressure corrected to DFT's, to 45% of their starting temperature, and then to 300 K in a few ps. VASP, in r²SCAN+rVV10 without spin, then relaxed each glass's atoms and volume at 0 K. Springs kept the hot anions from pairing. So fast a quench leaves more disorder than a real glass has, and the composition may really crystallise or unmix.", "cell": "Number 2 of 6. One cell's values scatter about the glass's.", "atoms_in_the_cell": {"La": 1, "Nb": 7, "O": 67, "Si": 2, "Ti": 22}, "structure": {"method": "A learned potential's quench, last relaxed in r²SCAN+rVV10 by our DFT code.", "cubic_cell_side_angstrom": 10.505, "positions_angstrom": {"La": [[7.32, 7.49, 8.02]], "Nb": [[4.07, 6.92, 6.55], [9.36, 2.11, 2.11], [2.34, 2.97, 3.66], [7.65, 4.15, 10.17], [8.19, 2.1, 5.29], [1.98, 10.27, 3.32], [5.68, 0.61, 3.07]], "O": [[6.13, 1.1, 1.34], [0.05, 9.15, 0.46], [6.84, 1.76, 4.05], [1.75, 4.3, 7.08], [3.54, 1.83, 10.26], [0.45, 5.94, 8.84], [3.76, 9.78, 7.57], [4.17, 4.0, 8.58], [2.44, 8.2, 2.4], [9.34, 2.81, 3.87], [7.14, 6.76, 5.37], [5.15, 4.07, 0.67], [4.34, 7.37, 4.47], [0.97, 4.16, 4.14], [4.56, 7.29, 0.74], [10.31, 1.57, 0.46], [5.58, 8.38, 6.37], [2.74, 3.18, 1.76], [3.41, 3.38, 5.1], [8.0, 3.16, 1.29], [9.05, 5.42, 3.42], [4.29, 9.87, 10.25], [1.51, 0.46, 9.53], [2.21, 6.53, 5.46], [8.88, 8.16, 2.52], [7.52, 9.78, 7.37], [4.99, 7.09, 8.43], [2.22, 1.22, 4.6], [9.32, 8.57, 5.43], [1.56, 3.29, 10.03], [5.82, 0.5, 8.73], [6.9, 8.54, 10.17], [6.25, 4.32, 3.25], [6.79, 1.46, 6.6], [0.82, 6.48, 3.07], [1.06, 10.35, 6.72], [9.77, 5.41, 6.49], [9.57, 0.72, 8.13], [8.05, 0.4, 10.08], [7.65, 4.21, 5.52], [3.1, 1.71, 7.42], [2.48, 9.27, 4.88], [2.38, 0.0, 1.4], [9.44, 4.15, 9.85], [4.72, 0.33, 5.45], [9.54, 8.87, 8.79], [0.28, 9.48, 3.28], [2.27, 8.17, 9.88], [0.98, 1.65, 2.61], [4.47, 2.17, 3.1], [4.03, 10.07, 3.05], [5.77, 9.23, 1.72], [3.45, 5.18, 3.08], [0.1, 6.68, 0.54], [8.72, 0.49, 2.54], [6.54, 6.93, 2.93], [7.7, 5.12, 8.13], [6.92, 9.6, 4.08], [2.7, 6.6, 7.86], [8.85, 2.85, 7.1], [0.56, 7.87, 7.37], [2.66, 5.45, 10.43], [9.17, 0.51, 5.34], [0.1, 4.21, 1.69], [7.04, 2.74, 9.17], [4.62, 5.27, 6.35], [7.12, 5.96, 0.18]], "Si": [[8.53, 4.45, 6.91], [0.06, 5.04, 3.09]], "Ti": [[2.71, 6.73, 3.69], [0.59, 4.83, 10.38], [3.21, 0.52, 8.98], [3.84, 9.08, 1.35], [7.4, 5.45, 4.06], [0.49, 7.77, 9.42], [0.93, 6.07, 6.95], [3.55, 3.74, 10.19], [3.31, 3.56, 6.96], [5.7, 10.28, 6.91], [9.86, 0.06, 9.84], [8.93, 9.47, 3.95], [6.11, 7.98, 4.48], [1.73, 1.7, 0.7], [2.88, 0.08, 6.11], [0.04, 8.0, 1.91], [6.37, 7.4, 1.07], [6.24, 10.29, 10.47], [7.72, 1.25, 8.22], [4.75, 3.91, 2.43], [3.49, 6.87, 9.56], [10.0, 9.61, 6.92]]}}, "density": {"method": "The volume that VASP's r²SCAN+rVV10 gave after the learned potential's quench.", "known_error": "It was 4% from the measured density (root mean square) in 45 oxide glasses and dense films.", "g_per_cm3": 4.25}, "thermal_conductivity": {"method": "Calculated by the harmonic theory of Allen and Feldman, in r²SCAN+rVV10 without spin, by our plane-wave PAW DFT code. That relaxed the cell's atoms again at its volume, to 0.003 eV/Å, and found its force constants by perturbation theory, at 500 eV and Γ. They were interpolated to 4×4×4 wavevectors, with the long-ranged forces of the Born charges. A mode's diffusivity sums its couplings to the others by the heat flux, and we gave that sum's delta function a Gaussian's standard deviation of 1.2 meV, which is four spacings of the lower half of the modes. The modes have Bose–Einstein statistics, and the structure is frozen at every temperature. Anharmonicity, the long free paths of sound waves, any electrons' heat and a film's interfaces are left out.", "known_error": "It usually reads low, and it failed its check on films. For about 55 bulk oxide glasses at room temperature, it gave a median 0.8 of the measured value, and 0.65 to 1.1 for eight in ten. About a quarter of those were measured as diffusivities, which we multiplied by our own heat capacities. For 19 oxide and nitride films the median was 0.8 too, but that range was 0.5 to 1.6, and it predicted the changes between one laboratory's films no better than assuming none. In–Zn and In–Ga–Zn oxides read 0.45 to 0.75, and no oxide of Hf or Zr could be checked. Other temperatures are nearly unchecked, and the cold values can be much lower still, as Si₃N₄'s was at 100 K.", "at_300_k_w_per_m_k": 1.09, "along_x_y_and_z_at_300_k_w_per_m_k": [1.03, 1.07, 1.16], "by_temperature_w_per_m_k": {"100 K": 0.48, "150 K": 0.709, "200 K": 0.877, "250 K": 0.998, "300 K": 1.09, "400 K": 1.2, "500 K": 1.26, "600 K": 1.3}}, "dielectric_response": {"method": "Perturbation theory in r²SCAN+rVV10 by our DFT code, on a shifted 2×2×2 mesh, with the ions' part from the harmonic modes at Γ. One soft mode can dominate that part in a cell.", "known_error": "These weren't themselves checked against measurements. In 356 oxide cells both constants were a median 2% above those of a method in VASP, whose static constant erred by about 25% against measured oxides. That one was 1.6 to 1.8 times too high for five of nine films with much La or Zr, and only 0.4 to 0.6 of the four highest measured constants, those of Nb₂O₅, SrTa₂O₆, LaLuO₃ and a bismuth borate.", "electronic_dielectric_constant": 5.3, "static_dielectric_constant": 27.6, "mean_born_charges_e": {"La": 4.64, "Nb": 6.2, "O": -2.56, "Si": 4.12, "Ti": 5.24}}, "run_times": ["r²SCAN+rVV10 relaxation, perturbation theory with a field and Allen–Feldman sums in our DFT code (99 atoms): 481 s on 16 vCPUs (AMD EPYC)."]}